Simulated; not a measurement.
{"formula": "CdSiAs2", "space_group": "I-42d", "property": "relaxed structure and ground state", "method": {"name": "PBEsol", "program": "dft", "in_general": "The crystal is relaxed with density functional theory in a plane-wave PAW code, using PBEsol, a GGA functional, with spin. DFT starts from a learned potential's guess (PET-MAD or PET-OMat) where that lies near the starting structure, and from the starting structure too where the guess goes far. A few collinear magnetic orders are tried wherever a moment survives, and the relaxation keeps the starting symmetry unless such an order lowers it. All this is at 0 K, for perfectly ordered crystals, without zero-point energy, spin–orbit coupling, a Hubbard U or long-range dispersion forces."}, "structure": {"cell": {"a": 5.874, "c": 10.968}, "sites": [["Cd", "4a", 0, 0, 0], ["Si", "4b", 0, 0, 0.5], ["As", "8d", 0.2872, 0.25, 0.125]], "relaxed_in": "PBEsol", "starting_structure": "a calculated one from the Materials Project", "before_relaxation": {"space_group": "I-42d", "cell": {"a": 5.915, "c": 10.983}, "sites": [["Cd", "4a", 0, 0, 0], ["Si", "4b", 0, 0, 0.5], ["As", "8d", 0.2907, 0.25, 0.125]]}}, "values": {"volume_Å3_per_atom": 23.65, "density_g_per_cm3": 5.1, "formation_energy_eV_per_atom": -0.104, "band_gap_eV": 0.6, "least_direct_gap_eV": 0.6, "magnetic_order": "none"}, "notes_on_the_results": {"notes": ["Relaxed CdSiAs₂: space group I-42d, 8 atoms in the primitive cell, 23.65 Å³ per atom, 5.10 g/cm³", "Neighbours: Cd has 4 As at 2.62 Å [CdAs₄ tetrahedron, angles 106 to 117°]. Si has 4 As at 2.37 Å [SiAs₄ tetrahedron]. As has 2 Si at 2.37 Å (116° apart) and 2 Cd at 2.62 Å.", "Formation energy: −0.104 eV per atom, from hcp Cd (space group P6_3/mmc), Si (space group Fd-3m) and grey As (space group R-3m).", "Magnetism: no moments survive from a start with parallel spins.", "Band gap (PBEsol): 0.60 eV, direct, at Γ."]}, "run_times": {"this_calculation": ["PBEsol single point, 3 runs (8 atoms): from 10 s (200 k-points) to 15 s (256 k-points) on 4 vCPUs (AMD EPYC), summing to 37 s.", "PBEsol relaxation (8 atoms, 5×5×5 k-mesh, 5 steps): 16 s on 4 vCPUs (AMD EPYC).", "PBEsol single point with band energies, 2 runs (8 atoms, 147 k-points): 7 s (bands at 3 k-points) and 16 s (bands at 70 k-points) on 4 vCPUs.", "Together these used 5.1 vCPU-minutes."]}}